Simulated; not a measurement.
{"formula": "CaFeSi2O6", "space_group": "C2/c", "property": "Raman spectrum", "method": {"name": "harmonic modes at Γ, from force constants by displacements in r²SCAN+U", "program": "The DFT code, with our own scripts for the modes and their symmetries", "known_error": "In our tests on 11 magnets with a gap, ten of them with a U, half of 62 measured Raman lines were met within 1.2%, and nine in ten within 3.8%."}, "notes": ["Only a few kinds of bond are examined in naming a mode's motion, so it may also stretch others.", "Scattering by magnons is left out.", "Wavevectors q are in the reciprocal axes of the conventional cell.", "The remaining notes are on the crystal's structure and ground state.", "In our tests on oxides, the gap in r²SCAN with a U missed measured ones by 0.5 eV on average, and was about as often too wide as too narrow.", "r²SCAN+U can choose the wrong magnetic order, or give one to a crystal that really has none."], "caution": "Some of these results are doubtful; see the notes after them.", "structure": {"cell": {"a": 9.848, "b": 9.034, "c": 5.256, "beta": 104.67}, "sites": [["Ca", "4e", 0, 0.1999, 0.25], ["Fe", "4e", 0, 0.5912, 0.25], ["Si", "8f", 0.2117, 0.0926, 0.7658], ["O", "8f", 0.1199, 0.4085, 0.1546], ["O", "8f", 0.1359, 0.2461, 0.6751], ["O", "8f", 0.1499, 0.0197, 0.006]], "relaxed_in": "r²SCAN+U (U = 2.5 eV on Fe)", "starting_structure": "a measured one from the Crystallography Open Database"}, "values": {"lines_allowed_by_symmetry": 30, "strongest_line_cm-1": null, "strongest_line_percent_of_area": null, "strongest_line_efficiency_1e-9_per_cm_per_sr": null, "total_efficiency_1e-9_per_cm_per_sr": null, "lines": [{"frequency_cm-1": 106, "symmetry": "Bg", "kinetic_energy_and_motion": "Ca 57%, O 15%, Si 15%"}, {"frequency_cm-1": 123, "symmetry": "Ag", "kinetic_energy_and_motion": "O 72%, Si 28%"}, {"frequency_cm-1": 143, "symmetry": "Bg", "kinetic_energy_and_motion": "O 70%, Si 17%"}, {"frequency_cm-1": 154, "symmetry": "Bg", "kinetic_energy_and_motion": "Fe 53%, Ca 24%, O 17%"}, {"frequency_cm-1": 165, "symmetry": "Ag", "kinetic_energy_and_motion": "Ca 60%, O 25%"}, {"frequency_cm-1": 178, "symmetry": "Ag", "kinetic_energy_and_motion": "Fe 70%, O 17%"}, {"frequency_cm-1": 187, "symmetry": "Bg", "kinetic_energy_and_motion": "Ca 48%, Fe 31%"}, {"frequency_cm-1": 227, "symmetry": "Bg", "kinetic_energy_and_motion": "Fe 58%, O 21%"}, {"frequency_cm-1": 235, "symmetry": "Ag", "kinetic_energy_and_motion": "O 67%, Si 27%"}, {"frequency_cm-1": 272, "symmetry": "Bg", "kinetic_energy_and_motion": "O 72%"}, {"frequency_cm-1": 273, "symmetry": "Ag", "kinetic_energy_and_motion": "O 49%, Ca 21%"}, {"frequency_cm-1": 289, "symmetry": "Bg", "kinetic_energy_and_motion": "O 58%, Fe 26%"}, {"frequency_cm-1": 310, "symmetry": "Ag", "kinetic_energy_and_motion": "O 89%"}, {"frequency_cm-1": 335, "symmetry": "Bg", "kinetic_energy_and_motion": "O 81%"}, {"frequency_cm-1": 338, "symmetry": "Ag", "kinetic_energy_and_motion": "O 88%"}, {"frequency_cm-1": 374, "symmetry": "Bg", "kinetic_energy_and_motion": "O 75%, Si 15%"}, {"frequency_cm-1": 377, "symmetry": "Ag", "kinetic_energy_and_motion": "O 79%, Si 16%"}, {"frequency_cm-1": 431, "symmetry": "Bg", "kinetic_energy_and_motion": "O 65%, Si 30%"}, {"frequency_cm-1": 489, "symmetry": "Bg", "kinetic_energy_and_motion": "O 98%"}, {"frequency_cm-1": 491, "symmetry": "Ag", "kinetic_energy_and_motion": "O 74%, Si 25%"}, {"frequency_cm-1": 521, "symmetry": "Ag", "kinetic_energy_and_motion": "O 67%, Si 31%"}, {"frequency_cm-1": 544, "symmetry": "Bg", "kinetic_energy_and_motion": "O 71%, Si 24%"}, {"frequency_cm-1": 654, "symmetry": "Ag", "kinetic_energy_and_motion": "O 69%, Si 29%"}, {"frequency_cm-1": 705, "symmetry": "Bg", "kinetic_energy_and_motion": "Si 80%, O 19%; stretches Si–O"}, {"frequency_cm-1": 864, "symmetry": "Ag", "kinetic_energy_and_motion": "O 80%, Si 20%; stretches Si–O"}, {"frequency_cm-1": 886, "symmetry": "Bg", "kinetic_energy_and_motion": "O 78%, Si 22%; stretches Si–O"}, {"frequency_cm-1": 964, "symmetry": "Bg", "kinetic_energy_and_motion": "O 87%; stretches Si–O"}, {"frequency_cm-1": 1009, "symmetry": "Ag", "kinetic_energy_and_motion": "O 70%, Si 30%; stretches Si–O"}, {"frequency_cm-1": 1020, "symmetry": "Bg", "kinetic_energy_and_motion": "O 56%, Si 44%; stretches Si–O"}, {"frequency_cm-1": 1026, "symmetry": "Ag", "kinetic_energy_and_motion": "O 55%, Si 45%; stretches Si–O"}], "optical_modes_by_where_symmetry_allows_them": {"Raman": "14Ag + 16Bg", "infrared": "13Au + 14Bu"}}, "ground_state": {"method": "r²SCAN+U", "program": "dft", "energy_above_hull_meV_per_atom": 0, "magnetic_order": "antiferromagnetic"}, "notes_on_the_results": {"notes": ["The lines' areas aren't calculated. The DFT code gives a magnet's only in a GGA, and in PBEsol without a U this one has no gap, or almost none.", "Its harmonic spectrum, by frozen waves, has a mode of 191i cm⁻¹ at the zone-boundary point q = (1, 0, 0), so the crystal may distort at 0 K, and all of this is for the undistorted structure."]}, "run_times": {"this_property": ["r²SCAN+U finite-difference Γ-point phonons with their ground state (40 atoms, 24 k-points, spin-polarised): 1.8 h on 16 vCPUs (Intel Xeon).", "PBEsol single point (40 atoms, 24 k-points, spin-polarised): 9 s on 16 vCPUs (AMD EPYC).", "Together these used 28 vCPU-hours."]}}